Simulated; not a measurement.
{"formula": "LiGa(CO3)2", "space_group": "R-3", "property": "refractive index and optical absorption", "method": {"name": "r²SCAN by independent particles, moved to HSE06's gap, without excitons, local fields, phonons or spin–orbit coupling", "program": "dft", "known_error": "In our tests on 54 crystals with direct gaps over 1.2 eV, it missed the refractive index measured below the gap by 3% on average, while Abbe numbers were about a quarter too high, and absorption near the edge was often only half the measured."}, "notes": ["Local fields, which are strong in a molecule or a molecular ion, would lower the index most along its bonds, and can halve the birefringence, though they hardly changed a carbonate's.", "Coordinates of k are in the reciprocal axes of the conventional cell.", "The remaining notes are on the crystal's structure and ground state.", "The gap in r²SCAN is typically 20 to 30% too narrow, by our tests."], "values": {"refractive_index_at_long_wavelengths": 1.71, "electronic_permittivity": 2.94, "refractive_index_at_589_nm": 1.73, "refractive_index_at_589_nm_by_polarisation": {"across c": 1.8, "along c": 1.58}, "birefringence_at_long_wavelengths": 0.214, "birefringence_at_589_nm": 0.225, "abbe_number": 62, "onset_of_direct_absorption_at_1_per_μm_eV": 6.68, "onset_above_band_gap_eV": 0.81, "onset_of_direct_absorption_at_10_per_μm_eV": 7.03, "direct_absorption_at_589_nm_per_μm": 0, "efficiency_of_an_ideal_solar_cell_0.5_μm_thick_by_direct_absorption_percent": 0.0}, "structure": {"cell": {"a": 4.577, "c": 14.829}, "sites": [["Li", "3a", 0, 0, 0], ["Ga", "3b", 0, 0, 0.5], ["C", "6c", 0, 0, 0.2435], ["O", "18f", 0.0166, 0.2884, 0.2445]], "relaxed_in": "r²SCAN", "starting_structure": "a calculated one, made by putting other elements into a structure from the Materials Project or the Crystallography Open Database and relaxing it with the learned potential PET-OMat"}, "ground_state": {"method": "r²SCAN", "program": "dft", "energy_above_hull_meV_per_atom": 0, "magnetic_order": "none"}, "notes_on_the_results": {"notes": ["Every transition is moved up by 1.25 eV, which makes the least direct gap 6.68 eV, as in HSE06. The band gap in HSE06 is 5.87 eV, and without phonons nothing is absorbed between the two.", "The transition across r²SCAN's least direct gap, at a point near k = (0.03, 0, 1.02), is weak: its Kane energy 2|p|²/m is 0.66 eV, as a mean over polarisations (0.98 across c and 0.00 along c). The first transition at that point whose mean Kane energy is 1 eV or more lies 1.39 eV higher.", "Some polarisation reaches 1 per μm at 6.68 eV, and at 6.93 eV all of them do, a spread of 0.25 eV. By axis, it is first reached at 6.68 eV across c and 6.93 eV along c.", "Up to 14 eV, the mean ε₂, smoothed by 0.1 eV, has a peak of 4.0 at 8.7 eV.", "The onsets share the error of HSE06's gap. In our tests on crystals other than halides to which it gave 4 to 6 eV, HSE06 missed 14 measured band gaps by 0.4 eV on average, nearly always too narrow, and 28 edges of absorption by as much, either way."]}, "run_times": {"this_property": ["HSE06 single point with band energies (10 atoms, 4×4×4 k-mesh, bands at 3 k-points): 11 s on 16 vCPUs (Intel Xeon).", "r²SCAN single point with independent-particle optics (10 atoms, 196 k-points, 54 bands, k·p interpolation between the k-points): 33 s on 4 vCPUs (Intel Xeon).", "r²SCAN single point with independent-particle optics (10 atoms, 196 k-points, 1 k-point for the optics, 17 empty bands): 11 s on 4 vCPUs (Intel Xeon).", "Together these used 5.9 vCPU-minutes."]}}